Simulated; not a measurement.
{"formula": "Y4CrOS6", "space_group": "Pmn2_1", "property": "band gap and magnetic moments under pressure", "method": {"name": "r²SCAN, from cells of slightly less and more volume with the shape and atoms relaxed, at 0 K", "program": "dft", "known_error": "In our tests of r²SCAN on nine mostly stiff crystals without moments, the gap's dE/d ln V was on average 1.0 eV from the measured one and its dE/dP 7 meV per GPa, though a soft crystal's error per GPa can be many times that, and those tests say nothing of a magnet's slopes."}, "notes": ["The remaining notes are on the crystal's structure and ground state.", "r²SCAN can choose the wrong magnetic order, or give one to a crystal that really has none.", "r²SCAN puts the magnetic metals Cr, Fe and Co too low in energy beside many of their compounds, so this crystal's energy above the hull may be too high."], "caution": "Some of these results are doubtful; see the notes after them.", "structure": {"cell": {"a": 9.067, "b": 15.716, "c": 6.538}, "sites": [["Y", "2a", 0, 0.0496, 0], ["Y", "2a", 0, 0.45, 0.4601], ["Y", "2a", 0, 0.5836, 0.9908], ["Y", "2a", 0, 0.8996, 0.5306], ["Y", "4b", 0.1999, 0.6506, 0.4628], ["Y", "4b", 0.2072, 0.8545, 0.9946], ["Cr", "2a", 0, 0.252, 0.8199], ["Cr", "2a", 0, 0.2531, 0.3192], ["O", "2a", 0, 0.5823, 0.3333], ["O", "2a", 0, 0.9162, 0.8688], ["S", "2a", 0, 0.1256, 0.6175], ["S", "2a", 0, 0.3772, 0.0533], ["S", "2a", 0, 0.7171, 0.7374], ["S", "2a", 0, 0.7779, 0.2473], ["S", "4b", 0.1858, 0.1873, 0.0983], ["S", "4b", 0.187, 0.3113, 0.5658], ["S", "4b", 0.1942, 0.9818, 0.2902], ["S", "4b", 0.2008, 0.5176, 0.7358]], "relaxed_in": "r²SCAN", "starting_structure": "a guess, made by putting other elements into another crystal's structure, and relaxing or resizing it with learned potentials"}, "values": {"gap_slope_with_pressure_meV_per_GPa": -23.2, "gap_slope_with_log_volume_eV": 1.98, "least_direct_gap_slope_with_log_volume_eV": 1.26, "log_moment_slope_with_log_volume": 0.21, "hydrostatic_bulk_modulus_GPa": 85.0}, "ground_state": {"method": "r²SCAN", "program": "dft", "energy_above_hull_meV_per_atom": 60, "band_gap_eV": 0.52, "magnetic_order": "ferrimagnetic"}, "notes_on_the_results": {"notes": ["With 2% less and more volume (steps of 0.02 in ln V), and the shape and atoms relaxed, in the same magnetic order, the pressure changes by +1.78 and −1.62 GPa, which is a bulk modulus of 85.0 GPa. Each 1% of volume changes a by 0.34%, b by 0.38% and c by 0.28%.", "The r²SCAN gap changes by −39 meV when squeezed and by +40 meV when stretched, so dE/d ln V is 1.98 eV and dE/dP is −23.2 meV per GPa.", "The least direct gap changes by −24 meV when squeezed and by +26 meV when stretched, so its dE/d ln V is 1.26 eV and its dE/dP is −14.8 meV per GPa.", "The integral of the spin density's size, which is 0.34 μB per atom, changes by −0.43% when squeezed and by +0.42% when stretched, so d ln m/d ln V is 0.21.", "Its elastic constants didn't settle whether the structure is mechanically stable, and these results are for it with its symmetry kept.", "The remaining notes are on the crystal's structure and ground state.", "The crystal's relaxation began in space group P6_3mc with 24 atoms in the primitive cell, and didn't keep that symmetry.", "Its opposed Cr moments are equal, as in an antiferromagnet, and it counts as ferrimagnetic only because no symmetry relates their sites.", "Against the structure on which the magnetic orders were first compared, the lowest one's relaxation shifts atoms by up to 0.30 Å.", "Without a U, the gap in r²SCAN of a compound with moments on an open d shell can be several times too narrow."]}, "run_times": {"this_property": ["r²SCAN relaxation in a fixed cell, 6 runs (48 atoms, 40 k-points, spin-polarised): from 2.1 min (3 steps) to 6.0 min (6 steps) on 16 vCPUs (AMD EPYC), summing to 24 min.", "r²SCAN single point with band energies, 3 runs (48 atoms, 40 k-points, bands at 36 k-points, spin-polarised): 2.0 to 2.3 min each on 16 vCPUs (AMD EPYC), summing to 6.5 min.", "Together these used 8.3 vCPU-hours."]}}